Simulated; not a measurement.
{"formula": "CuMgF5", "space_group": "P2_1/c", "property": "effective masses", "method": {"name": "r²SCAN without spin–orbit coupling or phonons, as the bare bands' conductivity masses, averaged over each edge's carriers at 300 K", "program": "The DFT code and BoltzTraP2 26.3.1"}, "notes": ["A carrier's mass is the harmonic mean over directions.", "The distance to the next band is the least at one k-point, among the states within 0.1 eV of the edge.", "Spin–orbit coupling splits a degenerate valence top, and can make the holes' density-of-states mass lighter.", "The moments are held in their order, which a real crystal may have lost at 300 K. Another order, even of nearly the same energy, can halve or double a heavy mass.", "Values are capped at 50 mₑ. A heavier mass is only rough, and the interpolation's noise can make it far too light.", "Coordinates of k are in the reciprocal axes of the conventional cell.", "The remaining notes are on the crystal's structure and ground state.", "r²SCAN can choose the wrong magnetic order, or give one to a crystal that really has none."], "caution": "Some of these results are doubtful; see the notes after them.", "structure": {"cell": {"a": 4.993, "b": 9.486, "c": 7.134, "beta": 109.5}, "sites": [["Cu", "4e", 0.102, 0.2436, 0.3875], ["Mg", "4e", 0.4746, 0.0127, 0.7571], ["F", "4e", 0.1272, 0.5913, 0.2164], ["F", "4e", 0.138, 0.1871, 0.648], ["F", "4e", 0.2133, 0.6423, 0.653], ["F", "4e", 0.3527, 0.1057, -0.0057], ["F", "4e", 0.4105, 0.1172, 0.4259]], "relaxed_in": "r²SCAN", "starting_structure": "a calculated one from the Materials Project"}, "values": {"electron_mass_mₑ": 8.0, "electron_masses_by_direction_mₑ": {"at 3° from c": 3.0, "at 3° from the normal to the bc plane": 45, "along b": "over 50"}, "electron_density_of_states_mass_mₑ": 12, "effective_density_of_conduction_states_at_300_K_per_cm3": 9.8e+20, "conduction_bottom_at": "near k = (0.11, 0, 0.44)", "distance_to_the_next_conduction_band_of_its_spin_eV": 0.0, "hole_mass_mₑ": 30, "hole_masses_by_direction_mₑ": {"at 5° from a": 17, "along b": 26, "at 5° from the normal to the ab plane": "over 50"}, "hole_density_of_states_mass_mₑ": 28, "effective_density_of_valence_states_at_300_K_per_cm3": 3.8e+21, "valence_top_at": "zone-boundary point k = (0, 0.5, 0)", "distance_to_the_next_valence_band_of_its_spin_eV": 0.0}, "ground_state": {"method": "r²SCAN", "program": "dft", "energy_above_hull_meV_per_atom": 61, "magnetic_order": "antiferromagnetic"}, "notes_on_the_results": {"notes": ["Electrons, whose edge lies at a point near k = (0.11, 0, 0.44): 3.00 mₑ at 3° from c, 44.8 at 3° from the normal to the bc plane and 53 along b, with a harmonic mean of 8.02. Their density-of-states mass, with all bands and valleys, is 11.5 mₑ. At the edge's own wavevector, the next band of its spin lies 0.03 eV higher. Among the states within 0.1 eV of the edge, that vertical distance falls to zero.", "The valence band comes within 0.02 eV of its top at a point near k = (0.11, 0, 0.44) too.", "Holes, whose edge lies at the zone-boundary point k = (0, 0.5, 0): 17.4 mₑ at 5° from a, 25.5 along b and 200 at 5° from the normal to the ab plane, with a harmonic mean of 29.6. Their band comes within 0.02 eV of that edge at a point near k = (0.11, 0, 0.44), where the gap counts as direct. Their density-of-states mass, with all bands and valleys, is 28.2 mₑ. Two bands of one spin meet at the edge, to within 5 meV.", "The gap of these bands, 1.71 eV, is well under HSE06's, 3.72, but HSE06 can overstate the gaps of such compounds, so either may be the nearer.", "The remaining notes are on the crystal's structure and ground state.", "Without a U, the gap in r²SCAN of a compound with moments on an open d shell can be several times too narrow."], "on_the_method": {"known_error": "We have no test on magnets or on bands as narrow as its electrons' and holes', whose masses depend strongly on the functional, and whose real carriers often hop as small polarons."}}, "run_times": {"this_property": ["r²SCAN single point with band energies, 7 runs (28 atoms, 120 k-points, spin-polarised): from 42 s (bands at 56 k-points) to 3.2 min (bands at 290 k-points) on 16 vCPUs, summing to 10 min.", "BoltzTraP2, band interpolation and Boltzmann transport (28 atoms, 32 bands, 310 irreducible k-points): 17 s on 4 vCPUs (AMD EPYC).", "Together these used 2.8 vCPU-hours."]}}